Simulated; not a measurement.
{"formula": "NaCdVO4", "space_group": "Cmcm", "property": "quasiparticle band gap", "method": {"name": "G₀W₀ from r²SCAN with the DFT code's correction for the incomplete basis, without phonons or spin–orbit coupling, but for the values that name the coupling", "program": "The DFT code, with the basis correction from", "known_error": "In our tests on 28 compounds of Ti, V or Cr, G₀W₀ from r²SCAN with the basis correction and the self-energy's diagonal alone missed 9 measured band gaps by 0.3 eV on average (by 6% in the median) and by 0.9 at worst, and was too wide in 7 and too narrow in 2. It lay from 0.27 eV below to 2.61 eV above the 19 measured optical gaps, which excitons can lower, and differed from them by 32% in the median. Spin–orbit coupling was included in 24 of those tests."}, "notes": ["For the gap with spin–orbit coupling, each band edge is moved as the coupling moves it in r²SCAN.", "Excitons absorb light below this gap: by some tens of meV in a covalent semiconductor, by up to several tenths of an eV in an oxide, and by 1 to 4 eV where molecular ions or separate groups, such as NO₂⁻ or VO₄³⁻, hold them.", "Coordinates of k are in the reciprocal axes of the conventional cell."], "caution": "The crystal's structure or ground state is in some doubt; see the notes after the results.", "values": {"band_gap_eV": 5.25, "gap_type": "direct", "valence_top_at": "zone-boundary point k = (0, 1, 0)", "conduction_bottom_at": "zone-boundary point k = (0, 1, 0)", "least_direct_gap_eV": 5.25, "numerical_error_eV": 0.25, "quasiparticle_weight_at_valence_top": 0.75, "quasiparticle_weight_at_conduction_bottom": 0.76, "gap_between_the_same_states_in_r²SCAN_eV": 3.56, "gap_between_the_same_states_with_bare_exchange_eV": 15.2, "band_gap_with_spin_orbit_eV": 5.25, "least_direct_gap_with_spin_orbit_eV": 5.25}, "structure": {"cell": {"a": 5.828, "b": 9.129, "c": 7.034}, "sites": [["Na", "4c", 0, 0.3174, 0.25], ["Cd", "4a", 0, 0, 0], ["V", "4c", 0, 0.6498, 0.25], ["O", "8f", 0, 0.2423, 0.5562], ["O", "8g", 0.242, 0.5373, 0.25]], "relaxed_in": "r²SCAN", "starting_structure": "a calculated one from the Materials Project"}, "ground_state": {"method": "r²SCAN", "program": "dft", "energy_above_hull_meV_per_atom": 0, "band_gap_eV": 3.56, "magnetic_order": "none"}, "notes_on_the_results": {"notes": ["On 36 k-points, with the screening and the empty bands cut off at 100 eV, G₀W₀'s gap is an unconverged 5.40 eV between the final edge states. Extrapolating the mesh, from 24 and 36 points, changes that by −0.01 eV. The DFT code's own correction for the incomplete basis, taken from two further runs on that finer mesh, one without it and one with it and with the program's own choice of bands and screening cutoff, changes it by −0.15 eV. The numerical error is about ±0.25 eV, mostly from the basis. The basis's share of that error isn't measured for this crystal, but is taken as 40% of the correction, and at least 0.25 eV.", "The compact d levels of Cd and V converge very slowly with the basis in GW, so where they form a band edge, the gap rests on the DFT code's correction for that basis, and may be off by a few tenths of an eV. Its accuracy isn't established for Cd and V, where the error may be larger.", "Spin–orbit coupling changes r²SCAN's gap by under 0.02 eV.", "As is usual, this G₀W₀ takes only the self-energy's diagonal, and linearises the quasiparticle equation. The weights Z are from the runs without the basis correction.", "The DFT code gives the quasiparticle levels and their correction for the basis, and our own scripts extrapolate them in k-points and interpolate them onto a denser mesh of k-points.", "The remaining notes are on the crystal's structure and ground state.", "Learned potentials relaxed some other structures of this formula and put them higher, and DFT didn't calculate them, so one may still be lower."]}, "run_times": {"this_property": ["G₀W₀@r²SCAN quasiparticle energies with their ground state (14 atoms, 24 k-points, 491 bands, 100 eV screening cutoff): 40 s on 4 vCPUs (AMD EPYC).", "G₀W₀@r²SCAN quasiparticle energies with their ground state (14 atoms, 36 k-points, 491 bands, 100 eV screening cutoff): 18 s on 16 vCPUs (AMD EPYC).", "r²SCAN single point with band energies (14 atoms, 48 k-points, bands at 12 k-points): 8 s on 4 vCPUs (AMD EPYC).", "G₀W₀@r²SCAN quasiparticle energies without the basis correction, with their ground state (14 atoms, 36 k-points, 491 bands, 100 eV screening cutoff): 56 s on 4 vCPUs (Intel Xeon).", "G₀W₀@r²SCAN quasiparticle energies with the basis correction, with their ground state (14 atoms, 36 k-points, 343 bands, 100 eV screening cutoff): 56 s on 4 vCPUs (Intel Xeon).", "r²SCAN+SOC single point with band energies (14 atoms, 48 k-points, with a search for the band edges over many further k-points): 9 s on 16 vCPUs (Intel Xeon).", "Together these used 18 vCPU-minutes."]}}